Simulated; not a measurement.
{"formula": "Sr5CaAl2O8F2", "space_group": "Fmm2", "property": "point defect", "of": {"defect": "S on F's site"}, "method": {"name": "r²SCAN supercell at one k-point, searched from several starting structures in PBEsol, relaxed in VASP, given its energies by single points in our DFT code, corrected for its size, and set against HSE06's band edges", "program": "VASP 6.6.1 for the supercells' structures, with our DFT code for their energies, our DFT code for the band edges and the permittivity, and pydefect 0.10.1 for the correction", "known_error": "Twenty-four acceptors' levels were 0.26 eV from measured ones on average, and mostly too deep; formation energies were 0.5 eV off for Schottky and Frenkel pairs, nearly all in halides, and a like calculation of neutral oxygen vacancies was 0.8 eV off. All those tests but the oxygen vacancies' had VASP's energies for the supercells, and not our DFT code's. The cells weren't relaxed again in our DFT code, which would usually change the energies only slightly. A capture's relaxation and emission peak are more sensitive to that."}, "notes": ["Charges from +3 to −1 were calculated, in a supercell of 72 atoms whose images lie 9.5 Å apart. There, at one mean-value k-point, away from Γ, VASP relaxed 19 defect structures with PBEsol, and then, with r²SCAN, the best at each charge that the defect held. A relaxation stops, often at its first step in the second functional, once it is predicted to gain under 4 meV more in the first or 8 meV in the second, and that gain is counted. One that runs out of steps may have up to 50 meV left. The size correction (after Kumagai and Oba) uses a static permittivity of 16.1 to 17.1 by axis.", "The remaining notes are on the crystal's structure and ground state.", "The gap in r²SCAN is typically 20 to 30% too narrow, by our tests."], "caution": "Some of these results are doubtful; see the notes after them.", "values": {"host_band_gap_eV": 5.99, "stable_charges": null, "transition_levels": [{"charges": "+3/+1", "above_valence_band_eV": null, "below_conduction_band_eV": null}, {"charges": "+1/-1", "above_valence_band_eV": 1.28, "below_conduction_band_eV": 4.71}], "formation_energy_with_fermi_level_at_valence_band_top_eV": {"+3": null, "+2": 1.54, "+1": 2.4, "0": 3.88, "-1": 4.97}, "formation_energy_with_fermi_level_in_mid_gap_eV": 1.97, "growth_for_these_energies": {"favours_the_defect": "most", "chemical_potentials_from_elements_at_0_K_eV": {"S": -1.27, "F": -4.53}, "in_equilibrium_with": ["the phases into which the crystal would decompose, in its place", "solid SrF₂ from the Materials Project", "solid Sr₂Al₃O₆F (structure by analogy)", "solid Sr₃AlO₄F from the Materials Project", "solid SrS from the Materials Project", "solid SrSO₄ from the Materials Project"]}, "capture_of_a_carrier": {"charge_before": 0, "captures": "electron", "zero_phonon_line_eV": 4.9, "relaxation_energy_eV": null, "mean_phonon_energy_meV": null, "huang_rhys_factor": null, "classical_barrier_to_nonradiative_capture_eV": null, "emission_peak_if_radiative_eV": null, "emission_width_at_300_K_eV": null}}, "structure": {"cell": {"a": 9.514, "b": 11.077, "c": 9.41}, "sites": [["Sr", "4a", 0, 0, 0], ["Sr", "8b", 0.25, 0.25, 0.0903], ["Sr", "8d", 0.1678, 0, 0.3359], ["Ca", "4a", 0, 0, 0.6623], ["Al", "8c", 0, 0.2497, 0.3366], ["O", "8c", 0, 0.1471, 0.4831], ["O", "8c", 0, 0.1466, 0.1934], ["O", "16e", 0.1418, 0.1473, 0.8327], ["F", "8d", 0.2441, 0, 0.5872]], "relaxed_in": "r²SCAN", "starting_structure": "a calculated one from the Materials Project"}, "ground_state": {"method": "r²SCAN", "program": "our DFT code", "energy_above_hull_meV_per_atom": 9, "magnetic_order": "none"}, "notes_on_the_results": {"notes": ["Aligned by the mean electrostatic potential, HSE06's valence-band top lies 0.77 eV below r²SCAN's, and its conduction-band bottom 0.08 eV above r²SCAN's, whose gap is 5.14 eV with the supercell's settings. Unless it is said below, a deep level stays put while those edges move, so its depth changes by that edge's shift.", "The formation energies and levels are from single points in our DFT code with r²SCAN, at the same k-point, on the structures that VASP relaxed: the perfect cell's and the defect's at charges of +3, +2, +1, 0 and −1. The elements' energies are our DFT code's too, as the chemical potentials are. The structures, the spins, the orbitals that decide which states count and the relaxation that follows a capture are VASP's. So are r²SCAN's own gap and band edges above, and the energy by which the perfect crystal traps a carrier, which therefore compares only roughly with the energies here.", "A charge between +3 and +1 may be stable too. The level (+1/−1) takes more than one electron at once (negative U), and there the charge 0 lies 0.19 eV higher.", "At a charge of −1, it has 1 Ca at 2.56 Å and 5 Sr at 2.64 to 2.87 Å, where F had 1 Ca at 2.43 Å and 5 Sr at 2.47 to 2.77 Å. At a charge of +1, it has 1 O at 1.73 Å, 1 Ca at 2.54 Å and 2 Sr at 2.66 to 2.70 Å, where F had 1 Ca at 2.43 Å and 5 Sr at 2.47 to 2.77 Å (of which 3 Sr are now 2.90 to 3.41 Å away), and lies 0.8 Å off the site. At a charge of +3, it has 2 O at 1.62 Å and 2 Sr at 2.58 to 2.64 Å, where F had 1 Ca at 2.43 Å and 5 Sr at 2.47 to 2.77 Å (of which 3 Sr are now 2.97 to 3.90 Å away and 1 Ca is now 2.99 Å away), and lies 1.2 Å off the site, and 2 Sr atoms have moved 0.6 to 0.7 Å away from the defect's site.", "These energies put the crystal 9 meV per atom above its competing phases of other formulas, which is within the functional's error, so it is taken as level with them, which narrows the chemical potentials' range or fixes them.", "At a charge of 0 the defect can capture an electron from the conduction-band bottom, which frees 4.90 eV. The energy that the atoms then give to phonons is too sensitive to the small forces that were left on the initial structure, so it isn't given, and nor is what follows from it. Any error in HSE06's gap passes into these energies. This capture is at the level (0/−1), 1.09 eV above the valence-band top and 4.90 eV below the conduction-band bottom. That isn't among the levels above, since the state at a charge of 0 misses being stable by 0.19 eV where it comes nearest. In that state, with one unpaired electron and 81% of the atoms' spin on one S and one O, it has 1 Ca at 2.57 Å, 5 Sr at 2.68 to 3.00 Å and 2 O at 2.75 to 3.12 Å, where F had 1 Ca at 2.43 Å, 5 Sr at 2.47 to 2.77 Å and 1 O at 2.99 Å.", "F₂ and O₂ are taken as no richer than at 1000 K and 1 bar, and all else is at 0 K. With the Fermi level less than 1.02 eV below the conduction-band bottom its energy is below zero, so it would form until it had pushed the Fermi level back.", "By this method, the last hole at a charge of +3 is bound hardly more deeply, if at all, than one that traps itself in the perfect crystal, which gains 0.77 eV with its self-interaction avoided. So it may belong or pass to the host, and that charge may not be stable. Only the nearest neighbours are listed, so longer bonds may be left out. HSE06 often makes so wide a gap too narrow, by a few tenths of an eV or, in the widest, by over 2 eV, so levels may lie further from one edge or both than is given, and one just inside the true gap may be missed. The edges' error also passes into the formation energies of charged states, and of those with a shallow or localised carrier.", "With two or more holes, this defect may have a lower structure than the search found, since the atoms around it can then bond or move in more ways than were tried. So the values that this is likeliest to change aren't given, and the others are for the structures that were found."]}, "run_times": {"this_property": ["Our DFT code, r²SCAN single point (18 atoms, 36 k-points): 14 s on 4 vCPUs (Intel Xeon).", "Our DFT code, HSE06 single point with band energies (18 atoms, 3×3×3 k-mesh, bands at 2 k-points): 69 s on 16 vCPUs (Intel Xeon).", "Our DFT code, r²SCAN single point with band energies (18 atoms, 75 k-points, bands at 4 k-points): 16 s on 4 vCPUs (Intel Xeon).", "Our DFT code, r²SCAN DFPT Γ-point phonons, permittivity and Born charges with their ground state (18 atoms, 36 k-points, further k-points of its own for the field's response): 35 s on 16 vCPUs (AMD EPYC).", "pydefect, finite-size charge corrections, 22 runs: 2 to 3 s each on 4 vCPUs (AMD EPYC), summing to 56 s.", "Our DFT code, r²SCAN single point, 6 runs (72 atoms, 1 k-point): from 31 s (charged cell) to 1.8 min (spin-polarised) on 4 vCPUs (Intel Xeon), summing to 6.4 min.", "Its runs, timed or not, include those on the perfect crystal, and any on an element, but not those behind its hull of competing phases."]}}